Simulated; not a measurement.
{"formula": "MgP4O11", "space_group": "Cmce", "property": "refractive index and optical absorption", "method": {"name": "r²SCAN by independent particles, moved to HSE06's gap, without excitons, local fields, phonons or spin–orbit coupling", "program": "dft", "known_error": "In our tests on 54 crystals with direct gaps over 1.2 eV, it missed the refractive index measured below the gap by 3% on average, while Abbe numbers were about a quarter too high, and absorption near the edge was often only half the measured."}, "notes": ["The onsets share the error of HSE06's gap. In our tests on 19 crystals other than halides to which it gave over 6 eV, HSE06 missed the measured gap, mostly an edge of absorption, by 0.65 eV on average, and was usually too narrow.", "The remaining notes are on the crystal's structure and ground state.", "The gap in r²SCAN is typically 20 to 30% too narrow, by our tests."], "values": {"refractive_index_at_long_wavelengths": 1.53, "electronic_permittivity": 2.34, "refractive_index_at_589_nm": 1.54, "refractive_index_at_589_nm_by_polarisation": {"along a": 1.52, "along b": 1.55, "along c": 1.55}, "birefringence_at_long_wavelengths": 0.022, "birefringence_at_589_nm": 0.023, "abbe_number": 84, "onset_of_direct_absorption_at_1_per_μm_eV": 8.3, "onset_above_band_gap_eV": 0.99, "onset_of_direct_absorption_at_10_per_μm_eV": 9.25, "direct_absorption_at_589_nm_per_μm": 0, "efficiency_of_an_ideal_solar_cell_0.5_μm_thick_by_direct_absorption_percent": 0.0}, "structure": {"cell": {"a": 12.464, "b": 11.141, "c": 12.341}, "sites": [["Mg", "8f", 0, 0.2355, 0.031], ["P", "8d", 0.1675, 0, 0], ["P", "8f", 0, 0.1047, 0.2865], ["P", "16g", 0.1756, 0.0674, 0.6589], ["O", "8e", 0.25, 0.3739, 0.25], ["O", "8f", 0, 0.1548, 0.3967], ["O", "8f", 0, 0.178, 0.1882], ["O", "16g", 0.0992, 0.0114, 0.2714], ["O", "16g", 0.1129, 0.1146, 0.9782], ["O", "16g", 0.1257, 0.1564, 0.589], ["O", "16g", 0.2482, 0.0261, 0.4012]], "relaxed_in": "r²SCAN", "starting_structure": "a calculated one from the Open Quantum Materials Database"}, "ground_state": {"method": "r²SCAN", "program": "dft", "energy_above_hull_meV_per_atom": 0, "magnetic_order": "none"}, "notes_on_the_results": {"notes": ["Every transition is moved up by 1.19 eV, which makes the least direct gap 7.31 eV, as in HSE06. That is also its band gap.", "The transition across r²SCAN's least direct gap, at Γ, is forbidden or nearly so: its Kane energy 2|p|²/m is under 0.01 eV. The first transition at that point whose mean Kane energy is 1 eV or more lies 1.02 eV higher.", "Direct absorption that is under 1 per μm, but can still matter in a thick piece, begins at the least direct gap of 7.31 eV.", "The polarisations' onsets lie close together: their spread, from where one reaches 1 per μm to where all do, is 0.01 eV.", "Up to 14 eV, the mean ε₂, smoothed by 0.1 eV, has peaks of 3.2 at 11.2 eV and 2.6 at 12.2 eV."]}, "run_times": {"this_property": ["HSE06 single point with band energies (64 atoms, 8 k-points, bands at 3 k-points): 57 s on 32 vCPUs (Intel Xeon).", "r²SCAN single point with independent-particle optics (64 atoms, 32 k-points, 390 bands, k·p interpolation between the k-points): 3.4 min on 16 vCPUs (Intel Xeon).", "r²SCAN single point with independent-particle optics (64 atoms, 32 k-points, 1 k-point for the optics, 128 empty bands): 65 s on 16 vCPUs (Intel Xeon).", "Together these used 1.7 vCPU-hours."]}}